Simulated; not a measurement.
{"formula": "YSeBr", "space_group": "Pmmn", "property": "spin–orbit splittings at the band edges", "method": {"name": "r²SCAN with spin–orbit coupling", "program": "dft", "known_error": "In our tests on 11 semiconductors with no atom heavier than tellurium, r²SCAN's split-off energies were typically 5% under the measured ones (in Carrier and Wei, arXiv:cond-mat/0403409), while its gaps are usually too narrow, and its spin splittings have had only one test against measurement (Sakano et al., arXiv:1205.3005)."}, "notes": ["The bands, and so the gap, were made self-consistent with spin–orbit coupling, with no atom moved.", "The crystal has an inversion, which with time reversal keeps every level twofold, so no band's spins are split.", "The remaining notes are on the crystal's structure and ground state.", "The gap in r²SCAN+rVV10 is typically 20 to 30% too narrow, by our tests."], "caution": "The crystal's structure or ground state is in some doubt; see the notes after the results.", "values": {"r²SCAN_gap_without_the_coupling_eV": 2.73, "r²SCAN_gap_with_the_coupling_eV": 2.62, "valence_top_at": "Γ", "conduction_bottom_at": "Γ", "valence_split_off_energy_eV": 0.42, "valence_spin_splitting_meV": 0, "valence_spin_splitting_coefficient_α_eV_Å": 0, "conduction_spin_splitting_meV": 0, "conduction_spin_splitting_coefficient_α_eV_Å": 0}, "structure": {"origin_choice": 2, "cell": {"a": 4.11, "b": 5.629, "c": 7.941}, "sites": [["Y", "2a", 0.25, 0.25, 0.1455], ["Se", "2b", 0.25, 0.75, 0.1054], ["Br", "2b", 0.25, 0.75, 0.6135]], "relaxed_in": "r²SCAN+rVV10", "starting_structure": "a calculated one, made by putting other elements into a structure from the Materials Project or the Crystallography Open Database and relaxing it with the learned potential PET-OMat"}, "ground_state": {"method": "r²SCAN+rVV10", "program": "dft", "energy_above_hull_meV_per_atom": 0, "magnetic_order": "none"}, "notes_on_the_results": {"notes": ["Without the coupling, the valence edge at Γ has three levels within 282 meV. With it, the second pair of levels there lies 151 meV lower than the first, and the third 545 meV lower. That fits one threefold level which the crystal field has split, with a split-off energy of 416 meV, though the levels' orbitals weren't examined.", "Without the coupling, the conduction edge isn't a threefold level that lies clear of the other bands, so it gets no split-off energy.", "The remaining notes are on the crystal's structure and ground state.", "The crystal's relaxation moved far from the starting structure."]}, "run_times": {"this_property": ["r²SCAN single point, 2 runs (6 atoms): 5 s (48 k-points) and 10 s (210 k-points) on 4 vCPUs (AMD EPYC).", "r²SCAN single point with band energies, 3 runs (6 atoms, 48 k-points): from 5 s (bands at 7 k-points) to 8 s (bands at 87 k-points) on 4 vCPUs (AMD EPYC), summing to 19 s.", "r²SCAN+SOC single point with band energies (6 atoms, 48 k-points, with a search for the band edges over many further k-points): 7 s on 16 vCPUs (AMD EPYC).", "Together these used 4.1 vCPU-minutes."]}}